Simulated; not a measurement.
{"formula": "KBaCrO4", "space_group": "Pnma", "property": "refractive index and optical absorption", "method": {"name": "r²SCAN+U by independent particles, moved to HSE06's gap, without excitons, local fields, phonons or spin–orbit coupling", "program": "dft", "known_error": "We have no test on magnets, and in our tests on 54 other crystals with direct gaps over 1.2 eV, it missed the refractive index measured below the gap by 3% on average."}, "notes": ["HSE06 can hold up moments and open a false gap in a compound that is really a metal, as many with one d electron or a mixed valence are.", "The onsets share the error of HSE06's gap. In our tests on 44 magnetic insulators of 3d metals, HSE06 missed the measured gap, mostly an edge of absorption, by 0.7 eV on average, and was usually too wide.", "The remaining notes are on the crystal's structure and ground state.", "r²SCAN+U can choose the wrong magnetic order, or give one to a crystal that really has none."], "caution": "Some of these results are doubtful; see the notes after them.", "values": {"refractive_index_at_long_wavelengths": 1.86, "electronic_permittivity": 3.47, "refractive_index_at_589_nm": 1.94, "refractive_index_at_589_nm_by_polarisation": {"along a": 1.93, "along b": 1.98, "along c": 1.92}, "birefringence_at_long_wavelengths": 0.018, "birefringence_at_589_nm": 0.052, "abbe_number": null, "onset_of_direct_absorption_at_1_per_μm_eV": 2.34, "onset_above_band_gap_eV": 0.21, "onset_of_direct_absorption_at_10_per_μm_eV": 4.07, "direct_absorption_at_589_nm_per_μm": 0, "efficiency_of_an_ideal_solar_cell_0.5_μm_thick_by_direct_absorption_percent": 9.8}, "structure": {"cell": {"a": 7.755, "b": 5.822, "c": 10.368}, "sites": [["K", "4c", 0.1597, 0.25, 0.0807], ["Ba", "4c", 0.4894, 0.25, 0.8066], ["Cr", "4c", 0.2321, 0.25, 0.4189], ["O", "4c", 0.0138, 0.25, 0.4238], ["O", "4c", 0.3011, 0.25, 0.5751], ["O", "8d", 0.1946, 0.5134, 0.8407]], "relaxed_in": "r²SCAN+U (U = 1 eV on Cr)", "starting_structure": "a guess, made by putting other elements into another crystal's structure, and relaxing or resizing it with learned potentials"}, "ground_state": {"method": "r²SCAN+U", "program": "dft", "energy_above_hull_meV_per_atom": 0, "magnetic_order": "ferromagnetic", "kind_of_order_is_decided_in_this_method": false}, "notes_on_the_results": {"notes": ["Every transition is moved up by 1.75 eV, which makes the least direct gap 2.13 eV, as in HSE06. That is also its band gap.", "The transition across r²SCAN+U's least direct gap, at Γ, is forbidden or nearly so: its Kane energy 2|p|²/m is under 0.01 eV. No transition at that point up to 3.0 eV higher has a mean Kane energy of 1 eV.", "Some polarisation reaches 1 per μm at 2.24 eV, and at 2.46 eV all of them do, a spread of 0.22 eV. By axis, it is first reached at 2.46 eV along a, 2.24 eV along b and 2.37 eV along c.", "Up to 9 eV, the mean ε₂, smoothed by 0.1 eV, has 6 peaks, of which the lowest in energy and the most prominent are 0.59 at 2.6 eV, 2.0 at 6.2 eV, 4.3 at 7.2 eV and 4.6 at 8.6 eV.", "The mean index rises by 0.0308 from 656 to 486 nm, for an Abbe number of 30.6, which doesn't count, since the crystal absorbs at or near those wavelengths.", "Sunlight (AM1.5G) offers 11.9 mA/cm² above the band gap of 2.13 eV, of which a film 500 nm thick on a mirror, with no reflection at its front, absorbs 5.9. With only the radiative loss of a perfect absorber with that gap, a film's efficiency would be 9.8%. That is as uncertain as the absorption near the edge.", "The shift exceeds the gap that it corrects, so the strength of the absorption near the edge is uncertain. Where that absorption is strong, the index is uncertain too, even at long wavelengths. In a magnet one shift for all transitions is crude, and those within an ion's own shell, which colour many such crystals, are missing.", "The remaining notes are on the crystal's structure and ground state.", "The magnetic order is undecided, since the lowest states are too close to rank with confidence.", "The gap depends on the order: in r²SCAN+U and on the same k-points, another state, with opposed spins and no net moment, has a gap that is 0.30 eV wider.", "In our tests on oxides of tetravalent or pentavalent Cr, so narrow a gap in r²SCAN with a U was typically a quarter of HSE06's. So it may be several times too narrow, though the only one that we could set against measurement was too wide."]}, "run_times": {"this_property": ["HSE06 single point with band energies (28 atoms, 18 k-points, bands at 6 k-points, spin-polarised): 99 s on 16 vCPUs (Intel Xeon).", "r²SCAN+U single point with independent-particle optics (28 atoms, 96 k-points, 48-point k-mesh for the optics, 251 bands, k·p interpolation between the k-points, spin-polarised): 88 s on 16 vCPUs (AMD EPYC).", "r²SCAN+U single point with independent-particle optics (28 atoms, 96 k-points, 1 k-point for the optics, 73 empty bands, spin-polarised): 51 s on 16 vCPUs (AMD EPYC).", "Together these used 63 vCPU-minutes."]}}